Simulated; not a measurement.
{"material": "amorphous Mg₀.₆Hf₀.₄O₁.₄ on InGaAs₂", "family": "amorphous insulators on silicon, germanium and other cubic channels", "design": {"channel": "InGaAs2", "host": "Mg", "guest": "Hf", "share": 0.4, "nitrogen": 0}, "what": "one cell of amorphous Mg₀.₆Hf₀.₄O₁.₄", "formula": "Hf19Mg28O66", "method": "Quenched from the melt with the learned potential PET-MAD, which also gave the vibrations, and relaxed with its cell in r²SCAN (our DFT code). The gap with vibrations is from one snapshot, so its difference from the gap at rest is noisy. A gap is at Γ. It passes over one filled level for every 20 anions, and up to as many empty ones that are spread over fewer than ten atoms. The optical permittivity is from r²SCAN in VASP.", "check_against_measurements": {"summary": "This method failed its check, against internal photoemission from one group on 12 channels and photoemission from seven groups on silicon. Between channels, a change in the insulator's conduction edge over the channel's valence edge was 0.68 eV off (root mean square), where 0.5 was allowed and predicting no change gives 0.70. A change of insulator was 0.69 eV off for electrons, against 0.64, and 0.87 for holes, against 0.92. Without silica, both were about twice as far off as predicting no change. Against internal photoemission, the conduction edges of insulators other than silica lay 0.5 eV too low on silicon, on average, and 0.5 eV too high on germanium. Barriers for holes were 0.7 eV too high on average, and Al₂O₃'s and HfO₂'s on silicon 0.9 to 2.3 eV too high. Nine of the alloy channels weren't compared, SiGe among them. The channel's gap, which the barrier for electrons subtracts, is unchecked, as are the density, the permittivity and the bonds.", "properties": {}}, "caveats": ["By our own rule, a cell is partly crystallised if its cations' strongest Bragg peak is over half a perfect crystal's. Glassy ones have 0.15 to 0.4 of it, and some lie between.", "The hybrid's gaps of these glasses can miss those of real films by about 2 eV either way. Silica's is 9.9 eV against a measured 8.9 (Afanas'ev and Stesmans, 2000)."], "quench_ps": 14.1, "partly_crystallised": false, "density_g_cm3": 6.119, "optical_permittivity_zz": 3.487, "gap_ev": {"r2scan": 4.4, "hse06": 5.398, "dielectric_dependent_pbe0": 6.481, "dielectric_dependent_pbe0_with_vibrations": 6.328}, "cations": {"Hf": {"anions_around": 6.105, "median_bond_angstrom": 2.09}, "Mg": {"anions_around": 4.929, "median_bond_angstrom": 2.046}}, "largest_force_left_ev_angstrom": 0.015, "structure_from_learned_potential": {"lattice_angstrom": [[11.175, 0.0, 0.0], [0.0, 11.175, 0.0], [0.0, 0.0, 11.175]], "sites_fractional": [["Mg", 0.9588, 0.6227, 0.3652], ["Hf", 0.9784, 0.2379, 0.8174], ["Mg", 0.6929, 0.2882, 0.0689], ["O", 0.983, 0.7269, 0.0812], ["O", 0.7564, 0.6887, 0.1516], ["O", 0.1787, 0.2777, 0.4478], ["Mg", 0.7864, 0.4213, 0.3092], ["Mg", 0.6183, 0.5867, 0.1852], ["O", 0.0985, 0.746, 0.4105], ["Hf", 0.8753, 0.5851, 0.0596], ["O", 0.8777, 0.9823, 0.4652], ["O", 0.3044, 0.5901, 0.2324], ["Mg", 0.1294, 0.1741, 0.5829], ["Mg", 0.7281, 0.5036, 0.8046], ["Mg", 0.7031, 0.258, 0.8229], ["O", 0.9383, 0.9006, 0.8127], ["O", 0.2494, 0.9176, 0.885], ["O", 0.4334, 0.7405, 0.6591], ["O", 0.2583, 0.5995, 0.7286], ["O", 0.5921, 0.9835, 0.7696], ["O", 0.0014, 0.9473, 0.0454], ["O", 0.2073, 0.8385, 0.6547], ["Mg", 0.6454, 0.0261, 0.1007], ["O", 0.4942, 0.2907, 0.0923], ["O", 0.8155, 0.6241, 0.8999], ["O", 0.7024, 0.931, 0.2511], ["O", 0.3658, 0.3676, 0.3391], ["O", 0.9122, 0.0314, 0.2386], ["Mg", 0.2501, 0.7174, 0.3331], ["Hf", 0.4238, 0.5459, 0.6564], ["O", 0.4796, 0.9336, 0.5399], ["O", 0.2943, 0.8218, 0.1268], ["O", 0.5649, 0.2171, 0.7245], ["Mg", 0.2358, 0.2565, 0.2815], ["Hf", 0.7713, 0.0752, 0.3444], ["O", 0.5331, 0.6941, 0.3043], ["O", 0.3368, 0.8587, 0.3872], ["Mg", 0.0107, 0.3172, 0.388], ["Mg", 0.7972, 0.8637, 0.5628], ["Mg", 0.2942, 0.959, 0.5402], ["Hf", 0.3402, 0.6455, 0.0738], ["Hf", 0.1291, 0.6799, 0.585], ["Mg", 0.3562, 0.257, 0.487], ["O", 0.7817, 0.5872, 0.386], ["O", 0.5158, 0.5693, 0.4987], ["O", 0.1368, 0.9907, 0.2645], ["O", 0.5035, 0.5691, 0.0573], ["Hf", 0.5386, 0.0878, 0.5979], ["O", 0.7431, 0.8246, 0.7312], ["O", 0.3672, 0.143, 0.2459], ["Mg", 0.229, 0.0909, 0.8735], ["Hf", 0.7681, 0.9809, 0.8396], ["O", 0.9789, 0.218, 0.9941], ["O", 0.5155, 0.1967, 0.4466], ["O", 0.2934, 0.4817, 0.9913], ["Hf", 0.1494, 0.5183, 0.8817], ["Hf", 0.6959, 0.5722, 0.5427], ["O", 0.0733, 0.2504, 0.2255], ["Hf", 0.4718, 0.4175, 0.9666], ["Mg", 0.3094, 0.9672, 0.2471], ["O", 0.9016, 0.7958, 0.3098], ["Hf", 0.3016, 0.7684, 0.7947], ["O", 0.705, 0.0958, 0.5276], ["O", 0.665, 0.7682, 0.4974], ["O", 0.0273, 0.4898, 0.0085], ["O", 0.2078, 0.6899, 0.9425], ["O", 0.118, 0.0081, 0.5213], ["Mg", 0.525, 0.1046, 0.8792], ["O", 0.2145, 0.1004, 0.0496], ["Mg", 0.5745, 0.7776, 0.7639], ["O", 0.0445, 0.6211, 0.76], ["Mg", 0.7161, 0.7561, 0.3223], ["Hf", 0.8672, 0.8623, 0.139], ["O", 0.5987, 0.4307, 0.2773], ["Mg", 0.2241, 0.4514, 0.4797], ["Mg", 0.9688, 0.4592, 0.6631], ["O", 0.4332, 0.4347, 0.7978], ["O", 0.6007, 0.5896, 0.715], ["Mg", 0.3867, 0.8984, 0.9982], ["O", 0.0635, 0.5226, 0.5243], ["Hf", 0.4789, 0.765, 0.4702], ["Hf", 0.0568, 0.0962, 0.1261], ["O", 0.9686, 0.7902, 0.6031], ["Hf", 0.0261, 0.9185, 0.3867], ["O", 0.3464, 0.3914, 0.594], ["Hf", 0.8967, 0.7271, 0.7683], ["O", 0.8308, 0.1336, 0.7487], ["O", 0.978, 0.2767, 0.588], ["O", 0.8386, 0.3582, 0.7626], ["O", 0.8323, 0.5867, 0.6607], ["Mg", 0.4435, 0.5272, 0.3387], ["O", 0.6467, 0.3921, 0.923], ["O", 0.0907, 0.3767, 0.7858], ["Mg", 0.0583, 0.9449, 0.6849], ["O", 0.9695, 0.4633, 0.2873], ["O", 0.6901, 0.1401, 0.9519], ["O", 0.4469, 0.7649, 0.9025], ["O", 0.6672, 0.1737, 0.2169], ["Mg", 0.9852, 0.3652, 0.1287], ["O", 0.3442, 0.1301, 0.6129], ["O", 0.7523, 0.9141, 0.0045], ["Hf", 0.8033, 0.2459, 0.577], ["O", 0.7173, 0.3944, 0.5457], ["O", 0.807, 0.4187, 0.1214], ["Hf", 0.5137, 0.2666, 0.2806], ["O", 0.8391, 0.2489, 0.3909], ["O", 0.0992, 0.1164, 0.755], ["O", 0.2908, 0.6245, 0.4887], ["Mg", 0.392, 0.278, 0.73], ["O", 0.4848, 0.0255, 0.0366], ["Mg", 0.1274, 0.8302, 0.0194], ["Mg", 0.3766, 0.1602, 0.0656], ["O", 0.3717, 0.1979, 0.8857]]}, "structure_after_r2scan": {"lattice_angstrom": [[11.351, -0.051, 0.152], [-0.051, 11.016, 0.284], [0.152, 0.284, 11.139]], "sites_fractional": [["Mg", 0.9635, 0.6211, 0.3627], ["Hf", 0.9769, 0.2394, 0.8227], ["Mg", 0.6977, 0.2856, 0.0606], ["O", 0.9851, 0.7258, 0.0881], ["O", 0.7617, 0.6847, 0.1562], ["O", 0.1791, 0.2862, 0.4465], ["Mg", 0.7865, 0.425, 0.2978], ["Mg", 0.6118, 0.6005, 0.1771], ["O", 0.1071, 0.7365, 0.4053], ["Hf", 0.8805, 0.586, 0.0586], ["O", 0.8722, 0.9843, 0.4574], ["O", 0.3059, 0.585, 0.2365], ["Mg", 0.1255, 0.1816, 0.5856], ["Mg", 0.7393, 0.5106, 0.8113], ["Mg", 0.7, 0.2658, 0.8097], ["O", 0.9353, 0.9026, 0.8085], ["O", 0.2433, 0.9153, 0.8812], ["O", 0.4381, 0.7369, 0.6636], ["O", 0.2603, 0.5983, 0.7291], ["O", 0.5891, 0.975, 0.7749], ["O", 0.0091, 0.9496, 0.044], ["O", 0.217, 0.8394, 0.6505], ["Mg", 0.6423, 0.0172, 0.1008], ["O", 0.4905, 0.2898, 0.0891], ["O", 0.8237, 0.6343, 0.8987], ["O", 0.7031, 0.9254, 0.2546], ["O", 0.3711, 0.3719, 0.3394], ["O", 0.8948, 0.05, 0.2102], ["Mg", 0.2556, 0.7294, 0.3146], ["Hf", 0.4255, 0.5431, 0.658], ["O", 0.4808, 0.9334, 0.5367], ["O", 0.2791, 0.8127, 0.1315], ["O", 0.557, 0.2119, 0.7273], ["Mg", 0.2387, 0.271, 0.2806], ["Hf", 0.7696, 0.0749, 0.33], ["O", 0.5322, 0.697, 0.3039], ["O", 0.3378, 0.8678, 0.3817], ["Mg", 0.0125, 0.3224, 0.3854], ["Mg", 0.7452, 0.9006, 0.5578], ["Mg", 0.2943, 0.9657, 0.5323], ["Hf", 0.3331, 0.6378, 0.0704], ["Hf", 0.1402, 0.6781, 0.5846], ["Mg", 0.3569, 0.2608, 0.4873], ["O", 0.7854, 0.5785, 0.3935], ["O", 0.5223, 0.5587, 0.5019], ["O", 0.1196, 0.9835, 0.2787], ["O", 0.4994, 0.5732, 0.0554], ["Hf", 0.5299, 0.0887, 0.6004], ["O", 0.7441, 0.8284, 0.7247], ["O", 0.3614, 0.1496, 0.2516], ["Mg", 0.2199, 0.0887, 0.8838], ["Hf", 0.7658, 0.9792, 0.8378], ["O", 0.9944, 0.218, 0.9978], ["O", 0.518, 0.2026, 0.4483], ["O", 0.2929, 0.4753, 0.9929], ["Hf", 0.1522, 0.513, 0.8776], ["Hf", 0.696, 0.567, 0.5496], ["O", 0.0808, 0.2518, 0.2253], ["Hf", 0.4764, 0.4232, 0.966], ["Mg", 0.2915, 0.9779, 0.2406], ["O", 0.9042, 0.7977, 0.3145], ["Hf", 0.3027, 0.7685, 0.7945], ["O", 0.6972, 0.0802, 0.5282], ["O", 0.6592, 0.7629, 0.4978], ["O", 0.0289, 0.4921, 0.0052], ["O", 0.2029, 0.6851, 0.9405], ["O", 0.1179, 0.0161, 0.5265], ["Mg", 0.5245, 0.1007, 0.8816], ["O", 0.225, 0.0725, 0.0672], ["Mg", 0.5747, 0.7737, 0.7673], ["O", 0.0457, 0.6212, 0.756], ["Mg", 0.7211, 0.7494, 0.3275], ["Hf", 0.8727, 0.8642, 0.1396], ["O", 0.6009, 0.4344, 0.2694], ["Mg", 0.2304, 0.4571, 0.4759], ["Mg", 0.9691, 0.4602, 0.6645], ["O", 0.4283, 0.4272, 0.8001], ["O", 0.6034, 0.5867, 0.7215], ["Mg", 0.3729, 0.9016, 0.0016], ["O", 0.0728, 0.5223, 0.5256], ["Hf", 0.4727, 0.7658, 0.4675], ["Hf", 0.0601, 0.0931, 0.1344], ["O", 0.9932, 0.7992, 0.5948], ["Hf", 0.024, 0.9038, 0.4158], ["O", 0.3434, 0.3911, 0.5959], ["Hf", 0.9002, 0.7329, 0.7518], ["O", 0.8269, 0.1377, 0.7416], ["O", 0.9728, 0.2802, 0.582], ["O", 0.8526, 0.3679, 0.7922], ["O", 0.8355, 0.5897, 0.6572], ["Mg", 0.4494, 0.5305, 0.3422], ["O", 0.6456, 0.3945, 0.9193], ["O", 0.0961, 0.3727, 0.7828], ["Mg", 0.072, 0.9482, 0.6947], ["O", 0.9672, 0.4667, 0.2789], ["O", 0.6893, 0.1389, 0.9459], ["O", 0.4369, 0.7644, 0.9105], ["O", 0.6598, 0.1723, 0.2122], ["Mg", 0.9865, 0.3612, 0.1253], ["O", 0.3445, 0.1275, 0.6128], ["O", 0.7558, 0.9118, 0.0065], ["Hf", 0.8056, 0.2315, 0.5648], ["O", 0.7209, 0.3814, 0.5791], ["O", 0.8121, 0.4117, 0.1147], ["Hf", 0.5127, 0.2694, 0.2774], ["O", 0.8342, 0.2518, 0.3823], ["O", 0.0986, 0.1181, 0.7593], ["O", 0.3073, 0.6323, 0.4885], ["Mg", 0.3868, 0.2726, 0.7338], ["O", 0.4829, 0.0181, 0.0444], ["Mg", 0.1259, 0.8251, 0.0203], ["Mg", 0.3776, 0.1566, 0.0684], ["O", 0.3656, 0.184, 0.8888]]}, "run_times": ["r²SCAN and HSE06 on the channel's crystal in our DFT code (8 atoms): 279 s on 16 vCPUs (AMD EPYC).", "melt, quench and vibrations of the glass with PET-MAD, 6 runs (113 atoms): 3,678 to 3,972 s each on 4 vCPUs (AMD EPYC).", "r²SCAN relaxation of the glass in our DFT code, 6 runs (113 atoms): 161 to 482 s each on 16 vCPUs (AMD EPYC, Intel Xeon).", "levels of the glass in our DFT code, once with HSE06 and twice with dielectric-dependent PBE0, 6 runs (113 atoms): 420 to 601 s each on 16 vCPUs (AMD EPYC).", "melt and quench of the insulator on the channel with PET-MAD, 10 runs (256 atoms): 572 to 1,459 s each on 16 vCPUs (AMD EPYC, Intel Xeon).", "r²SCAN relaxation of the stack in our DFT code, 10 runs (256 atoms): 349 to 1,620 s each on 16 vCPUs (AMD EPYC)."]}